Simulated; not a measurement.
{"formula": "Mg(OH)F", "space_group": "Pnma", "property": "orbital make-up of the electronic states", "method": {"name": "r²SCAN, with Löwdin's projections of the states", "program": "our DFT code", "known_error": "In our tests on 61 crystals, our DFT code and VASP agreed within 0.05 eV on a centre and 1 point on a share nine times in ten, but another choice of orbitals often changes a share by 10 to 60% of itself, and typically moves a centre by 0.1 eV, or by 0.3 for an early metal's d and 0.7 for a metal's p."}, "notes": ["Our DFT code projects the states on free atoms' orbitals, made orthogonal by Löwdin's method, and our own script averages over energy, so counts and shares are approximate.", "A shell's centre is the mean energy of the middle 80% of its filled states, over all its element's atoms, and its marks are the means around their 10% and 90% points. Its count includes its share of the bonds, so a formally empty shell has one too.", "What a shell has below the lowest energy that is counted, as in the 2s bands of N, O and F, is left out, so its count can be short.", "Energies are from the valence-band top, and states are counted down to −12 eV. A shell may have gaps between its marks, so its centre is a mean and needn't be a level. Weight in a distant band can pull a mark far out, and the centre too.", "The shares of the highest filled and the lowest empty state are means over any states that are degenerate with them. Those within 0.3 eV can differ, since a flatter band nearby can outweigh that state.", "The remaining notes are on the crystal's structure and ground state.", "The gap in r²SCAN is typically 20 to 30% too narrow, by our tests."], "caution": "Some of these results are doubtful; see the notes after them.", "values": {"filled_shells": {"O 2p": {"electrons_per_atom": 5.3, "centre_eV": -2.14, "lower_mark_eV": -5.6, "upper_mark_eV": -0.7}, "H 1s": {"electrons_per_atom": 0.3, "centre_eV": -5.16, "lower_mark_eV": -6.1, "upper_mark_eV": -3.6}, "F 2p": {"electrons_per_atom": 5.8, "centre_eV": -3.55, "lower_mark_eV": -4.7, "upper_mark_eV": -2.5}}, "shares_within_0.3_eV_of_the_valence_band_top_percent": {"O 2p": 98, "F 2p": 1, "the rest": 2}, "shares_within_0.3_eV_of_the_conduction_band_bottom_percent": {"H 1s": 14, "O 2p": 2, "F 2p": 1, "the rest": 84}, "shares_of_the_highest_filled_state_percent": {"O 2p": 99, "the rest": 1}, "shares_of_the_lowest_empty_state_percent": {"H 1s": 13, "O 2p": 1, "the rest": 86}}, "structure": {"cell": {"a": 10.104, "b": 3.083, "c": 4.614}, "sites": [["Mg", "4c", 0.1321, 0.25, 0.0072], ["O", "4c", 0.4528, 0.25, 0.2823], ["H", "4c", 0.4349, 0.25, 0.0777], ["F", "4c", 0.2923, 0.25, 0.7474]], "relaxed_in": "r²SCAN", "starting_structure": "a measured one from the Crystallography Open Database"}, "ground_state": {"method": "r²SCAN", "program": "our DFT code", "energy_above_hull_meV_per_atom": 0, "magnetic_order": "none"}, "notes_on_the_results": {"notes": ["The rest of the states lies in shells that aren't named, such as most elements' outer s, or in no orbital, as between the atoms. At the conduction-band bottom it is so large that the named shells are a poor description. Most metals' empty p shells aren't projected on, so their neighbours' counts and shares take in part of that weight."]}, "run_times": {"this_property": ["Our DFT code, r²SCAN single point with density of states (16 atoms, 144 k-points, 1,296-point k-mesh for the density of states): 9 s on 16 vCPUs (AMD EPYC)."]}}